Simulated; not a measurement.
{"formula": "La2Au12Si7", "space_group": "P-3", "property": "orbital make-up of the electronic states", "method": {"name": "r²SCAN, with Löwdin's projections of the states", "program": "our DFT code", "known_error": "In our tests on 61 crystals, our DFT code and VASP agreed within 0.05 eV on a centre and 1 point on a share nine times in ten, but another choice of orbitals often changes a share by 10 to 60% of itself, and typically moves a centre by 0.1 eV, or by 0.3 for an early metal's d and 0.7 for a metal's p."}, "notes": ["Our DFT code projects the states on free atoms' orbitals, made orthogonal by Löwdin's method, and our own script averages over energy, so counts and shares are approximate.", "A shell's centre is the mean energy of the middle 80% of its filled states, over all its element's atoms, and its marks are the means around their 10% and 90% points. Its count includes its share of the bonds, so a formally empty shell has one too.", "Energies are from the Fermi level, and states are counted down to −12 eV, or −17 for La 5d and Si 3p. A shell may have gaps between its marks, so its centre is a mean and needn't be a level. Weight in a distant band can pull a mark far out, and the centre too.", "Densities of states are of both spins, and are converged to about 5%, except beside narrow peaks and in dips. Those at the Fermi level are averaged over about 0.1 eV, so beside a steep edge they take in its tail.", "The rest of the states lies in shells that aren't named, such as most elements' outer s, or in no orbital, as between the atoms. Most metals' empty p shells aren't projected on, so their neighbours' counts and shares take in part of that weight.", "The d shell of La is wide enough to take in part of the neighbours' states, so its weight in the filled states and at the Fermi level can be too high.", "The f shell of La is empty in the free atom, so its count is mixed in from other states, and its weight in the filled states and at the Fermi level depends much on the projection.", "These states are calculated without spin–orbit coupling, which would split Au 5d."], "values": {"filled_shells": {"La 5d": {"electrons_per_atom": 2.2, "centre_eV": -3.17, "lower_mark_eV": -8.2, "upper_mark_eV": -0.5}, "La 4f": {"electrons_per_atom": 0.2, "centre_eV": -2.25, "lower_mark_eV": -6.2, "upper_mark_eV": -0.2}, "Au 5d": {"electrons_per_atom": 9.6, "centre_eV": -5.42, "lower_mark_eV": -7.0, "upper_mark_eV": -3.5}, "Si 3p": {"electrons_per_atom": 3.0, "centre_eV": -4.19, "lower_mark_eV": -7.5, "upper_mark_eV": -0.7}}, "states_at_the_fermi_level_per_eV_per_atom": 0.27, "mean_states_per_eV_per_atom_in_ranges_from_the_fermi_level": {"−1.5 to 0 eV": 0.38, "−0.3 to 0 eV": 0.32, "0 to 0.3 eV": 0.27, "0 to 1.5 eV": 0.32}, "shares_at_the_fermi_level_percent": {"Si 3p": 39, "Au 5d": 18, "La 5d": 15, "La 4f": 3, "the rest": 25}, "states_at_the_fermi_level_per_eV_per_atom_of_its_element": {"La 5d": 0.42, "La 4f": 0.088, "Au 5d": 0.083, "Si 3p": 0.32}}, "structure": {"cell": {"a": 10.043, "c": 4.448}, "sites": [["La", "2d", "1/3", "2/3", 0.2612], ["Au", "6g", 0.0683, 0.4538, 0.7459], ["Au", "6g", 0.1233, 0.2612, 0.2926], ["Si", "1a", 0, 0, 0], ["Si", "6g", 0.1096, 0.7153, 0.7835]], "relaxed_in": "r²SCAN", "starting_structure": "a calculated one from the Alexandria database"}, "ground_state": {"method": "r²SCAN", "program": "our DFT code", "energy_above_hull_meV_per_atom": 71, "magnetic_order": "none"}, "notes_on_the_results": {"notes": ["Within 1.5 eV of the Fermi level the density of states, per eV and atom and averaged over about 0.1 eV, is highest (0.47) at −1.15 eV. Within 1.5 eV of the Fermi level it is lowest (0.24) at +1.40 eV."]}, "run_times": {"this_property": ["Our DFT code, r²SCAN single point with density of states (21 atoms, 128 k-points, 960-point k-mesh for the density of states): 1.9 min on 16 vCPUs (Intel Xeon)."]}}